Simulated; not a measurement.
{"series": "F going under δ-Ni₂Si(100)", "what_changes": "the coverage", "about": "These values are gathered from the members' own records, and the series may have further members that aren't given here. A pair of members is compared in the methods that have both. The methods disagree on it if two put it in opposite orders, each by more than any stated margin, and it's otherwise too close to tell if one is within that margin. Signs are counted likewise. A percentage is null where the mean size is within the margin. Agreement between methods doesn't show that they're right.", "quantities": [{"quantity": "the shallow state's energy over that on the face, in eV", "methods_and_checks": ["Plane-wave PAW DFT in VASP 6.6.1, with its usual datasets at 450 eV. rev-vdW-DF2 made the structures, from the proposals of the learned potential PET-MAD. RPBE, BEEF-vdW and r²SCAN+rVV10 are single points on those, with all lengths scaled to each one's own lattice. The face is an ideal one, in a small cell with no other defect, and energies are electronic unless they say otherwise. The shallow zone is the first 2 to 3 Å under the face, and the deep one the next as many. The values are for one atom going under, while any others stay on the face. Our check against measurements, mostly quoted ones, had only lone atoms in pure metals, with no halogen and only two on a lattice site. It added the interstitials' zero-point energies. For the deepest H's energy against the enthalpy of solution in the bulk, in 14 cases (H), rev-vdW-DF2 was off by a mean 0.11 eV (24% of their mean size), and by 21% in the changes between them, which met our mark. The first figure is 42% in RPBE, 52% in BEEF-vdW and 23% in r²SCAN+rVV10. For the face's state against the deepest, beside the enthalpy of segregation, in 15 cases (C, S, Si and H), rev-vdW-DF2 was off by a mean 0.29 eV (23% of their mean size), and by 56% in the changes between them, which missed our mark. The first figure is 25% in RPBE, 25% in BEEF-vdW and 30% in r²SCAN+rVV10. Those on a lattice site were off by 0.70 eV (50%) and 0.75 eV (79%), against measurements that we had marked beforehand as weak. For the barriers against measured ones, most of which are of diffusion in the bulk and were set beside the inner hop's, in 15 cases (C, H, N and O), rev-vdW-DF2 was off by a mean 0.24 eV (18% of their mean size), and by 34% in the changes between them, which missed our mark. The first figure is 17% in RPBE, 19% in BEEF-vdW and 19% in r²SCAN+rVV10."], "members": [{"member": "1.9 on each nm²", "note": "The clean slab may be a magnet, as its test with spin gave no usable energy. The deep state isn't the lowest that was found. A structure with one of the film's atoms moved by over 1.5 Å lies 0.45 eV lower, in rev-vdW-DF2 on the structures' mesh, and such structures weren't sought for themselves. The top before the shallow state is mainly a motion of other atoms than the one that goes in, so its prefactors are rough.", "RPBE": 3.55, "BEEF-vdW": 3.39, "r²SCAN+rVV10": 3.51}, {"member": "5.7 on each nm²", "note": "The clean slab may be a magnet, as its test with spin gave no usable energy. The deep state isn't the lowest that was found. A structure with one of the film's atoms moved by over 1.5 Å lies 1.32 eV lower, in rev-vdW-DF2 on the structures' mesh, and such structures weren't sought for themselves."}, {"member": "9.6 on each nm²", "note": "The clean slab may be a magnet, as its test with spin gave no usable energy. The layer has rebuilt the face, with one of the film's atoms 1.4 Å off its clean site. The film's sites are counted from that form, and other such forms may be lower. The state on the face isn't the lowest that was found. A structure with a further guest on another site lies 0.06 eV lower, in rev-vdW-DF2 on the structures' mesh, and such structures weren't sought for themselves. The shallow state has a whole plane of the film shifted sideways by 0.4 Å, so its energy may depend on the slab's size.", "rev-vdW-DF2": 2.46, "RPBE": 2.57, "BEEF-vdW": 2.47, "r²SCAN+rVV10": 2.67}]}, {"quantity": "the deep state's energy over that on the face, in eV", "methods_and_checks": ["Plane-wave PAW DFT in VASP 6.6.1, with its usual datasets at 450 eV. rev-vdW-DF2 made the structures, from the proposals of the learned potential PET-MAD. RPBE, BEEF-vdW and r²SCAN+rVV10 are single points on those, with all lengths scaled to each one's own lattice. The face is an ideal one, in a small cell with no other defect, and energies are electronic unless they say otherwise. The shallow zone is the first 2 to 3 Å under the face, and the deep one the next as many. The values are for one atom going under, while any others stay on the face. Our check against measurements, mostly quoted ones, had only lone atoms in pure metals, with no halogen and only two on a lattice site. It added the interstitials' zero-point energies. For the deepest H's energy against the enthalpy of solution in the bulk, in 14 cases (H), rev-vdW-DF2 was off by a mean 0.11 eV (24% of their mean size), and by 21% in the changes between them, which met our mark. The first figure is 42% in RPBE, 52% in BEEF-vdW and 23% in r²SCAN+rVV10. For the face's state against the deepest, beside the enthalpy of segregation, in 15 cases (C, S, Si and H), rev-vdW-DF2 was off by a mean 0.29 eV (23% of their mean size), and by 56% in the changes between them, which missed our mark. The first figure is 25% in RPBE, 25% in BEEF-vdW and 30% in r²SCAN+rVV10. Those on a lattice site were off by 0.70 eV (50%) and 0.75 eV (79%), against measurements that we had marked beforehand as weak. For the barriers against measured ones, most of which are of diffusion in the bulk and were set beside the inner hop's, in 15 cases (C, H, N and O), rev-vdW-DF2 was off by a mean 0.24 eV (18% of their mean size), and by 34% in the changes between them, which missed our mark. The first figure is 17% in RPBE, 19% in BEEF-vdW and 19% in r²SCAN+rVV10."], "members": [{"member": "1.9 on each nm²", "note": "The clean slab may be a magnet, as its test with spin gave no usable energy. The deep state isn't the lowest that was found. A structure with one of the film's atoms moved by over 1.5 Å lies 0.45 eV lower, in rev-vdW-DF2 on the structures' mesh, and such structures weren't sought for themselves. The top before the shallow state is mainly a motion of other atoms than the one that goes in, so its prefactors are rough.", "rev-vdW-DF2": 4.15, "RPBE": 4.34, "BEEF-vdW": 4.31, "r²SCAN+rVV10": 4.49}, {"member": "5.7 on each nm²", "note": "The clean slab may be a magnet, as its test with spin gave no usable energy. The deep state isn't the lowest that was found. A structure with one of the film's atoms moved by over 1.5 Å lies 1.32 eV lower, in rev-vdW-DF2 on the structures' mesh, and such structures weren't sought for themselves.", "rev-vdW-DF2": 4.26, "RPBE": 4.44, "BEEF-vdW": 4.39, "r²SCAN+rVV10": 4.58}], "agreement": {"margin": 0.05, "all methods": {"on_each_member's_sign": {"agree": 2, "disagree": 0}, "on_each_pair's_order": {"agree": 1, "disagree": 0}}, "RPBE against rev-vdW-DF2": {"on_each_member's_sign": {"agree": 2, "disagree": 0}, "on_each_pair's_order": {"agree": 1, "disagree": 0}, "mean_difference": 0.185, "mean_absolute_difference_as_percent_of_the_mean_size": 4.4, "mean_absolute_difference_in_changes_between_members_as_percent_of_their_mean_size": 9.1}, "BEEF-vdW against rev-vdW-DF2": {"on_each_member's_sign": {"agree": 2, "disagree": 0}, "on_each_pair's_order": {"agree": 1, "disagree": 0}, "mean_difference": 0.145, "mean_absolute_difference_as_percent_of_the_mean_size": 3.4, "mean_absolute_difference_in_changes_between_members_as_percent_of_their_mean_size": 27.3}, "r²SCAN+rVV10 against rev-vdW-DF2": {"on_each_member's_sign": {"agree": 2, "disagree": 0}, "on_each_pair's_order": {"agree": 1, "disagree": 0}, "mean_difference": 0.33, "mean_absolute_difference_as_percent_of_the_mean_size": 7.8, "mean_absolute_difference_in_changes_between_members_as_percent_of_their_mean_size": 18.2}}}, {"quantity": "the barrier from the face to the shallow state, in eV", "methods_and_checks": ["Plane-wave PAW DFT in VASP 6.6.1, with its usual datasets at 450 eV. rev-vdW-DF2 made the structures, from the proposals of the learned potential PET-MAD. RPBE, BEEF-vdW and r²SCAN+rVV10 are single points on those, with all lengths scaled to each one's own lattice. The face is an ideal one, in a small cell with no other defect, and energies are electronic unless they say otherwise. The shallow zone is the first 2 to 3 Å under the face, and the deep one the next as many. The values are for one atom going under, while any others stay on the face. Our check against measurements, mostly quoted ones, had only lone atoms in pure metals, with no halogen and only two on a lattice site. It added the interstitials' zero-point energies. For the deepest H's energy against the enthalpy of solution in the bulk, in 14 cases (H), rev-vdW-DF2 was off by a mean 0.11 eV (24% of their mean size), and by 21% in the changes between them, which met our mark. The first figure is 42% in RPBE, 52% in BEEF-vdW and 23% in r²SCAN+rVV10. For the face's state against the deepest, beside the enthalpy of segregation, in 15 cases (C, S, Si and H), rev-vdW-DF2 was off by a mean 0.29 eV (23% of their mean size), and by 56% in the changes between them, which missed our mark. The first figure is 25% in RPBE, 25% in BEEF-vdW and 30% in r²SCAN+rVV10. Those on a lattice site were off by 0.70 eV (50%) and 0.75 eV (79%), against measurements that we had marked beforehand as weak. For the barriers against measured ones, most of which are of diffusion in the bulk and were set beside the inner hop's, in 15 cases (C, H, N and O), rev-vdW-DF2 was off by a mean 0.24 eV (18% of their mean size), and by 34% in the changes between them, which missed our mark. The first figure is 17% in RPBE, 19% in BEEF-vdW and 19% in r²SCAN+rVV10."], "members": [{"member": "1.9 on each nm²", "note": "The clean slab may be a magnet, as its test with spin gave no usable energy. The deep state isn't the lowest that was found. A structure with one of the film's atoms moved by over 1.5 Å lies 0.45 eV lower, in rev-vdW-DF2 on the structures' mesh, and such structures weren't sought for themselves. The top before the shallow state is mainly a motion of other atoms than the one that goes in, so its prefactors are rough.", "rev-vdW-DF2": 3.69, "RPBE": 3.84, "BEEF-vdW": 3.71, "r²SCAN+rVV10": 3.92}, {"member": "5.7 on each nm²", "note": "The clean slab may be a magnet, as its test with spin gave no usable energy. The deep state isn't the lowest that was found. A structure with one of the film's atoms moved by over 1.5 Å lies 1.32 eV lower, in rev-vdW-DF2 on the structures' mesh, and such structures weren't sought for themselves."}, {"member": "9.6 on each nm²", "note": "The clean slab may be a magnet, as its test with spin gave no usable energy. The layer has rebuilt the face, with one of the film's atoms 1.4 Å off its clean site. The film's sites are counted from that form, and other such forms may be lower. The state on the face isn't the lowest that was found. A structure with a further guest on another site lies 0.06 eV lower, in rev-vdW-DF2 on the structures' mesh, and such structures weren't sought for themselves. The shallow state has a whole plane of the film shifted sideways by 0.4 Å, so its energy may depend on the slab's size.", "rev-vdW-DF2": 2.64, "RPBE": 2.78, "BEEF-vdW": 2.68, "r²SCAN+rVV10": 2.9}]}]}